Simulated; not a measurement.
{"formula": "Sr4BiO6", "space_group": "R-3c", "property": "relaxed structure and formation energy", "method": {"name": "r²SCAN", "program": "dft", "known_error": "On oxides and halides in our tests, it missed measured formation enthalpies by 0.07 eV per atom and volumes by 1% on average. Its competing phases and elements may have used any of our builds. Put on one zero, their energies agreed within 0.13 meV per atom in nine of ten, but about one magnetic run in fifty ended in another state."}, "notes": ["A learned potential took the relaxation's first steps, and DFT finished it. No distortion of lower symmetry was looked for, except any that an order of spins or orbitals brings, so the crystal may be unstable against one.", "The values with spin–orbit coupling rest on a further run, with no atom moved and the spins started along c. All the others leave it out. In our tests on four compounds of Pb, formation energies lay 0.12 eV per atom below measured enthalpies on average without the coupling, and 0.03 below with it.", "Without spin–orbit coupling, which lowers free atoms of Tl, Pb, Bi and Po, the cohesive energy is too high.", "A label such as Sr1 counts that element's sites, in the structure's order.", "The formation energy is relative to fcc Sr (ferromagnetic in r²SCAN, unlike the real metal; the moments lower that metal by about 8 meV per Sr atom), rhombohedral Bi and O₂ molecules.", "Our list of phases has no other structure of this formula, so none was compared.", "Its gap is called direct or indirect in the zone of the magnetic cell, which is twice as large as the crystal's primitive cell and folds its bands.", "Its band edges weren't searched for again with spin–orbit coupling, so its gap with that may be too wide. Its two gaps alone don't show whether spin–orbit coupling has inverted the bands.", "r²SCAN can choose the wrong magnetic order, or give one to a crystal that really has none."], "caution": "Some of these results are doubtful; see the notes after them.", "values": {"formation_energy_eV_per_atom": -2.452, "energy_above_hull_meV_per_atom": 92, "cohesive_energy_eV_per_atom": 4.86, "band_gap_eV": 0.45, "gap_is_direct": false, "least_direct_gap_eV": 0.46, "density_g_per_cm3": 5.99, "volume_Å3_per_atom": 16.51, "magnetic_order": "antiferromagnetic", "kind_of_order_is_decided_in_this_method": true, "net_moment_μB_per_formula_unit": 0.0, "formation_energy_with_spin_orbit_eV_per_atom": -2.411, "band_gap_with_spin_orbit_eV": 0.45, "dimensions_of_bonding": 3, "is_polar": false, "nearest_neighbours_Å": {"Bi–O": 2.25, "Sr–O": 2.52}, "neighbours": {"Sr1": "6 O at 2.52 Å [distorted SrO₆ trigonal prism]", "Sr2": "8 O at 2.53 to 3.02 Å", "Bi": "6 O at 2.25 Å [BiO₆ octahedron]", "O": "1 Bi at 2.25 Å and 5 Sr at 2.52 to 3.02 Å"}, "shortest_distances_of_other_pairs_Å": {"Sr–Bi": 3.06, "Sr–Sr": 3.61}, "lowest_mixture_of_other_formulas": [{"formula": "Sr6Bi2O11", "space_group": "P1", "share_of_atoms": 0.432, "formation_energy_eV_per_atom": -2.376, "structure_is_by_analogy": true}, {"formula": "SrO", "space_group": "Fm-3m", "share_of_atoms": 0.364, "formation_energy_eV_per_atom": -2.976, "structure_is_from": "the Materials Project"}, {"formula": "Sr2Bi2O5", "space_group": "Pnma", "share_of_atoms": 0.204, "formation_energy_eV_per_atom": -2.13, "structure_is_from": "the Materials Project"}], "energy_above_that_mixture_meV_per_atom": 92}, "structure": {"cell": {"a": 10.137, "c": 12.242}, "sites": [["Sr", "6a", 0, 0, 0.25], ["Sr", "18e", 0.3562, 0, 0.25], ["Bi", "6b", 0, 0, 0], ["O", "36f", 0.0323, 0.1936, 0.3924]], "relaxed_in": "r²SCAN", "before_relaxation": {"source": "a calculated one from the Alexandria database", "space_group": "R-3c", "cell": {"a": 10.275, "c": 12.342}, "sites": [["Sr", "6a", 0, 0, 0.25], ["Sr", "18e", 0.3533, 0, 0.25], ["Bi", "6b", 0, 0, 0], ["O", "36f", 0.0353, 0.1947, 0.3921]]}}, "notes_on_the_results": {"notes": ["The hull is built from a list of measured and predicted phases of these elements, in the same method. Most of those were relaxed by a learned potential and then loosely by DFT, which in a few left the potential's cell as it was. Unlike the crystal, the competing phases and elements weren't searched for opposed orders of spins that no one atom holds, which could lower some of them.", "Each spin is spread over several atoms or lies between them. The spin density's absolute value adds up to 1.06 μB per formula unit, and the moments within atomic spheres, without their signs, to 0.84. The state that counts as parallel spins has a net moment of 0.92 μB per formula unit.", "In r²SCAN, a gap as narrow as this crystal's is often half the real one, or less.", "By the formula's charges, its Bi has a partly filled s shell, so in the real crystal those ions may split into two valences, and have no moments. In our tests the lowest forms of BaBiO₃, SrBiO₃ and BiO₂ had two Bi sites and no moments."]}, "run_times": {"relaxation_and_ground_state": ["The learned potential PET-MAD, first guess at the structure, which DFT may not use (22 atoms): 22 s on 4 vCPUs (AMD EPYC).", "r²SCAN single point, 13 runs: from 10 s (22 atoms, 54 k-points, light settings) to 7.0 min (44 atoms, 128 k-points, spin-polarised) on 4 vCPUs, summing to 21 min.", "r²SCAN single point, 6 runs: from 9 s (22 atoms, 256 k-points) to 3.8 min (44 atoms, 128 k-points, spin-polarised) on 16 vCPUs, summing to 10 min.", "r²SCAN relaxation, 2 runs (22 atoms, 108 k-points, 5 steps): 8 s and 15 s (spin-polarised) on 16 vCPUs (AMD EPYC).", "r²SCAN single point with band energies, 2 runs (44 atoms, 128 k-points, spin-polarised): 2.2 min (bands at 23 k-points) and 3.4 min (bands at 39 k-points) on 16 vCPUs (Intel Xeon).", "r²SCAN+SOC single point with band energies (44 atoms, 16 k-points, bands at 9 k-points): 8.2 min on 16 vCPUs (Intel Xeon).", "Together these used 7.9 vCPU-hours."]}}